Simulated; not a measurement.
{"formula": "Fe2RhCu", "space_group": "I4/mmm", "property": "magnetic ground state among collinear orders", "method": {"name": "r²SCAN", "program": "dft", "known_error": "On metals of V to Ni other than oxides and halides in our tests, it told rightly whether a magnet has a net moment or is an antiferromagnet in 82 of 96, made strong magnets' net moments 14% too large on average, and gave moments to 13 of 22 that have no magnetic order. Its competing phases and elements may have used any of our builds. Put on one zero, their energies agreed within 0.13 meV per atom in nine of ten, but about one magnetic run in fifty ended in another state."}, "notes": ["The moments are spins alone, and a site's is that within a sphere whose radius is about 0.4 of its atom's shortest bond.", "Moments that are too large can reverse the polarisation's sign, as they do in iron.", "r²SCAN puts the magnetic metals Cr, Fe and Co too low in energy beside many of their compounds, so one that has been made can seem unstable, most of all where that element is among its competing phases.", "In our tests r²SCAN made most magnetic metals' net moments too large, a few by over half. A weak moment can be several times too large, and even a large one may not be real."], "caution": "Some of these results are doubtful; see the notes after them.", "structure": {"cell": {"a": 3.7, "c": 7.32}, "sites": [["Fe", "4d", 0, 0.5, 0.25], ["Rh", "2a", 0, 0, 0], ["Cu", "2b", 0, 0, 0.5]], "relaxed_in": "r²SCAN", "starting_structure": "a calculated one from the Alexandria database"}, "values": {"magnetic_order": "ferromagnetic", "kind_of_order_is_decided_in_this_method": true, "net_moment_μB_per_formula_unit": 6.86, "magnetisation_T": 1.6, "site_moments_μB": {"Fe": 3.11, "Rh": 0.8, "Cu": 0.11}, "spin_polarisation_at_fermi_level_percent": -42, "list_of_orders": [{"order": "parallel spins", "energy_meV_per_magnetic_atom": 0}, {"order": "spins opposed in none of the Fe–Fe pairs at 2.62 Å and half at 3.66 Å", "energy_meV_per_magnetic_atom": 62}, {"order": "spins opposed in none of the Fe–Fe pairs at 2.62 Å and all at 3.66 Å", "energy_meV_per_magnetic_atom": 127}, {"order": "spins opposed in half of the Fe–Fe pairs at 2.62 Å and half at 3.66 Å", "energy_meV_per_magnetic_atom": 166}, {"order": "spins opposed in all of the Fe–Fe pairs at 2.62 Å and all at 3.66 Å", "energy_meV_per_magnetic_atom": 208}]}, "ground_state": {"method": "r²SCAN", "program": "dft", "energy_above_hull_meV_per_atom": 105}, "notes_on_the_results": {"notes": ["By their coarse meshes of k-points, the list's energies can be several meV off.", "The polarisation is averaged over about 0.1 eV, and is negative since it favours the minority spin.", "This is the lowest state found from 11 collinear starts. The list's distances and energies, per Fe, are from rougher runs with fewer k-points, on the structure relaxed from parallel spins. With the two compared states relaxed and with the full k-points, the best other state of short period (spins opposed in none of the pairs at 2.62 Å and all at 3.66 Å) lies 125 meV per Fe higher. An order that turns over less often, as with two layers up and two down, or unevenly, as with one spin in four, lies closer to parallel spins, at +62 meV per Fe in the rougher runs, but isn't counted as the best other state. The list leaves out further states, from +182 up.", "The ground state leaves out spin–orbit coupling, which is strong on Rh, and can change or remove the moments, and with them the order and any gap."]}}